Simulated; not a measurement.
{"formula": "C4H14Cl4HgN2", "space_group": "P2_1/c", "property": "lattice thermal conductivity", "of": {"temperature_K": 300}, "method": {"name": "the phonons' Boltzmann equation with three-phonon, four-phonon and isotope scattering, and wave-like tunnelling between branches, on forces from r²SCAN+rVV10", "program": "The DFT code, phono3py 4.13 and FourPhonon 1.3, with our own scripts for the force constants", "known_error": "In our tests near 300 K, some in PBEsol, crystals that were too anharmonic for this method or had imaginary modes came out at 0.3 to 4 times the measured value."}, "notes": ["An element's sites are numbered in the order in which the structure lists them.", "Wavevectors q are in the reciprocal axes of the conventional cell.", "The values leave out spin–orbit coupling.", "The remaining notes are on the crystal's structure and ground state.", "The gap in r²SCAN+rVV10 is typically 20 to 30% too narrow, by our tests."], "caution": "Some of these results are doubtful; see the notes after them.", "values": {"conductivity_W_per_m_K": null}, "structure": {"cell": {"a": 9.042, "b": 7.656, "c": 7.957, "beta": 103.21}, "sites": [["N", "4e", 0.2199, 0.0356, 0.5626], ["H", "4e", 0.1494, 0.045, 0.6469], ["H", "4e", 0.1601, 0.5249, 0.9519], ["H", "4e", 0.2445, 0.163, 0.5352], ["H", "4e", 0.3176, 0.6957, 0.1699], ["H", "4e", 0.4006, 0.6428, 0.8958], ["H", "4e", 0.4141, 0.5044, 0.2605], ["H", "4e", 0.4498, 0.181, 0.4242], ["Hg", "2a", 0, 0, 0], ["C", "4e", 0.3586, 0.5683, 0.1401], ["C", "4e", 0.4633, 0.5858, 0.0174], ["Cl", "4e", 0.0389, 0.7346, 0.7711], ["Cl", "4e", 0.2789, 0.0521, 0.0587]], "relaxed_in": "r²SCAN+rVV10", "starting_structure": "a measured one from the Crystallography Open Database"}, "ground_state": {"method": "r²SCAN+rVV10", "program": "dft", "energy_above_hull_meV_per_atom": 45, "magnetic_order": "none"}, "notes_on_the_results": {"notes": ["The conductivity isn't settled, since at 300 K the calculated widths of its phonons are on average 72.9% of their frequencies, counting none as over 100%, and we trust this perturbation theory only up to 8%. Without four-phonon scattering, whose calculated rates are unsure once they are so high, the mean width would be 15.3%. The fitted force constants give no imaginary phonon.", "Much of the heat would pass by tunnelling between modes, which this method overestimates in a crystal of weakly bound layers, chains or molecules. The solution itself came to 2.88 W/(m K), as a mean over directions. That and the figures below may be far off, and count as no values. In our tests, crystals that were too anharmonic mostly came out at 0.4 to 0.9 times their measured conductivities, but CuI at 4 times. The force constants were fitted to the forces in 70 randomly displaced supercells, with Born charges found by perturbation theory with r²SCAN.", "By direction, the solution came to 2.19 W/(m K) along a, 3.17 along b and 3.07 along c, and its principal values are 2.09, 3.17 and 3.39. The lowest lies 16° from a. The lowest isn't settled, since much of it is tunnelling between modes, which this method overestimates across weakly bound layers or chains.", "The heat capacity is 1.62 MJ/(m³ K). In displacements as large as classical thermal motion's, the cubic forces are 14% of the harmonic ones. The strongest bonds set that figure, which says little of a loosely held atom. Over all the modes, most of which carry little heat, the phonons' widths are on average 72.9% of their frequencies, and would be 15.3% without four-phonon scattering. Four-phonon collisions make 54% of the scattering of those that carry the heat.", "Half of the heat is carried by phonons below 26 cm⁻¹, and nine tenths below 130, in a spectrum that reaches 3348 and whose widest gap runs from 1656 to 3020. Half is carried by free paths of over 1.2 nm, in modes that hold 0.34% of the heat capacity. Half is carried by phonons that are faster than 1.7 km/s, and half by those that live longer than 0.88 ps. These medians follow whichever modes still carry the heat, so more scattering can raise them.", "By frequency, in steps of 20 cm⁻¹ from zero, the shares of the heat are 31, 44, 5, 4, 3, 2, 3, 3 and 2%, with 4% above 180. By branch, counted from the lowest at each wavevector, the first 6 carry 12, 44, 17, 3, 1 and 1%, and the other 144 together 22%.", "These are the 8 modes with the largest shares of the heat on this mesh of 75 wavevectors, each with its number of equivalent wavevectors, its frequency, speed and lifetime, and their joint share: branch 2 at q = (0, 0, 1/5), ×2, 18 cm⁻¹, 2.5 km/s, 4.0 ps, 21.6%; branch 3 at q = (0, 0, 1/5), ×2, 27 cm⁻¹, 2.8 km/s, 1.2 ps, 8.3%; branch 3 at q = (0, 1/5, 0), ×2, 29 cm⁻¹, 2.7 km/s, 1.0 ps, 6.5%; branch 2 at q = (0, 1/5, 0), ×2, 17 cm⁻¹, 1.8 km/s, 2.0 ps, 5.8%; branch 2 at q = (0, 1/5, 1/5), ×4, 22 cm⁻¹, 1.8 km/s, 0.72 ps, 3.8%; branch 2 at q = (0, 0, 2/5), ×2, 33 cm⁻¹, 1.6 km/s, 1.6 ps, 3.0%; branch 2 at q = (1/3, 0, 0), ×2, 23 cm⁻¹, 1.1 km/s, 1.7 ps, 2.9%; branch 2 at q = (1/3, 1/5, 0), ×4, 26 cm⁻¹, 1.6 km/s, 0.55 ps, 2.9%. The modes nearest Γ also stand for the longer waves that the mesh misses, so their shares, and those of the lowest frequencies, depend on the mesh. The four-phonon rates are sampled at random, so the lifetime and share of a mode that is scattered mostly that way can be far off.", "It would be 3% higher without four-phonon scattering, the same with one isotope of each element, and the same by relaxation times, which treat every collision as resisting the flow. Tunnelling between modes gives 99% of it, or 2.8 W/(m K), which is left out of the shares of the heat above. In grains of 100 nm, whose walls scatter every phonon, it is 2.88 W/(m K), or 100% as much. That includes 2.8 W/(m K) of tunnelling, which was calculated again with the walls' scattering added to the modes' widths. Of the heat in those grains, tunnelling aside, half is carried below 26 cm⁻¹ and nine tenths below 133, and the lowest three branches carry 72%. Tunnelling isn't calculated again for the mean values without four-phonon scattering and with one isotope of each element, but is held at 2.8 W/(m K).", "By the fitted force constants, the lowest optical mode at Γ is 33 cm⁻¹, with 64% of its kinetic energy on Cl (49% on Cl2 and 16% on Cl1), 14% on N, 11% on C and 11% on H; and the lowest mode of the waves that double the cell, at q = (1/2, 0, 0), is 17 cm⁻¹, moving the atoms mostly along b, with 58% of its kinetic energy on Hg and 24% on Cl (14% on Cl2 and 10% on Cl1). Under 40 cm⁻¹ the fit can be off by tens of cm⁻¹, and can hide a weak instability. A mode can be low because its atoms are heavy, so these shares needn't show which atom is held most loosely.", "At 300 K its phonons are strongly damped. Heat then also shifts their frequencies, which is left out, and can change the value by a third or more. The widths and the four-phonon share may be too high, and the conductivity too low, since the crystal has stiff bonds, with phonons up to 3348 cm⁻¹, and where such bonds swing, as in a molecular ion, this method can overstate four-phonon scattering. Hydrogen's zero-point motion is large, and its effect on the force constants is left out. In our test, r²SCAN gave LiH 1.5 times its measured conductivity, and NaH 3 times a pressed pellet's.", "In its harmonic spectrum, by frozen waves, a mode at Γ or on the zone's boundary is too soft, beside the calculation's noise, to be sure of its frequency or that it's real."]}, "run_times": {"this_property": ["Drawing of randomly displaced supercells: 8 s on 4 vCPUs (Intel Xeon).", "r²SCAN+rVV10 single point, 74 runs: from 7 s (200 atoms, 2 k-points) to 43 s (250 atoms, 2 k-points) on 16 vCPUs, summing to 25 min.", "r²SCAN DFPT permittivity and Born charges with their ground state (50 atoms, 30 k-points, further k-points of its own for the field's response): 34 s on 16 vCPUs (Intel Xeon).", "phono3py and FourPhonon, phonon Boltzmann transport with three-phonon scattering and randomly sampled four-phonon processes, after a fit of force constants to given forces (50 atoms, 75 three-phonon q-points): 21 min on 16 vCPUs (AMD EPYC).", "Together these used 12 vCPU-hours."]}}